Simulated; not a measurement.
{"what": "Modifying a surface, as before an etch: added Cl, on bare HfN(100)", "coverage": "6 Cl atoms in the cell, which is 7.4 per nm², or 3/4 for each (1×1) cell of the unreconstructed face", "series": "The coverage changes, through 1, 2, 4, 6, 8, 12 and 16 in the cell.", "method": "Plane-wave PAW DFT in our DFT code, with a smooth cutoff centred on 570 eV, a shifted 4×4 mesh, a dipole correction, and Gaussian smearing of 0.2 eV, extrapolated to zero. Slabs and gases were relaxed in r²SCAN+rVV10. RPBE and rev-vdW-DF2 are single points on the r²SCAN+rVV10 structures and lattice, and of those only rev-vdW-DF2 has dispersion. The cell keeps the untreated lattice, so a modified layer can be strained. Energies have no zero-point, thermal or spin–orbit terms, and none is a barrier. Each slab's energy had a search for lower electronic states, spin-polarised ones included. Each gas is the lowest of a few shapes, in each functional's own lowest spin, which needn't be the measured ground state.", "starting_surface": "Hf₃₂N₃₂, over 81.5 Å². The slab was cut from the bulk crystal, with 4 atomic layers. The lowest 2 are held at the bulk's places.", "search": "Basin hopping with short anneals, on the learned potentials PET-MAD-XS and PET-MAD-S (1.6), which have no spin, tried 6,971 structures, with the added atoms on the surface, in its bonds and beneath it. The lowest structures with other added elements were also tried here, first on a learned potential. The surface's own atoms could move, but none was added or lost. A structure didn't count if a molecule had come off, if two like added atoms had bonded, if one lay among the held atoms, or if it stood over 6 Å above the starting top. DFT calculated 16 of them and relaxed 8, with PET-MAD-S choosing the optimiser's steps. DFT ranked them without spin, apart from the few that had a search for lower states. The lowest in this cell needn't be the real surface's form, nor one that it can reach.", "known_errors": "This surface's values haven't been checked against measurements. On elemental metals, r²SCAN+rVV10 overbound 14 measured adatoms by a mean 12% of their bonds (0.41 eV), and RPBE erred by 5%. Against nine measured enthalpies of reactions among main-group gases, the bare electronic energies were off by a mean 2% (0.16 eV) in r²SCAN+rVV10, 8% in RPBE, 5% in rev-vdW-DF2 and 2% in HSE06. Against four of tungsten's fluorides, which also lack spin–orbit coupling, r²SCAN+rVV10 overbound by a mean 7% (0.9 eV). Removal energies haven't been checked against measurements, and aren't etch rates. They can jump by several eV between coverages, with how well the hole heals. Of about 1,600 whose remaining atoms another calculation also reached, a fifth were over 10% lower with the rest in its lowest known form. RPBE's removal energies can be far below the others'. In one test each on Si, TiN and HfO₂, relaxing the slabs in RPBE at its own volume raised them by 1, 5 and 19% (up to 0.65 eV), which closed under a fifth of that difference. A second search, twice as hard and from another seed, ended over 0.05 eV a cell above or below the first in 3 of 78 plain overlayers, and in 33 of 76 rebuilt layers. Those 33 differed by a median 3% of the mean reaction energy (0.04 eV), and four by over 10%. On the same structures and one k-point, VASP differed from our DFT code by a mean 0.7% in both 173 reaction energies (0.01 eV) and 100 removal energies (0.03 eV).", "doubts": ["Some of these results are doubtful; see the notes after them."], "lowest_structure_in_r²SCAN+rVV10": "The added atoms lie on the surface, and break none of its back bonds.", "reaction_energies_eV (negative is downhill)": [{"reaction": "1/2 Cl₂(g) → Cl(surface)", "mean_from_the_starting_surface": {"r²SCAN+rVV10": -3.4, "RPBE": -2.67, "rev-vdW-DF2": -3.02}, "methods_on_its_sign": "they agree", "mean_from_4_to_6_in_the_cell": {"r²SCAN+rVV10": -2.97, "RPBE": -2.1, "rev-vdW-DF2": -2.61}}, {"reaction": "Cl(g) → Cl(surface)", "mean_from_the_starting_surface": {"r²SCAN+rVV10": -4.71, "RPBE": -3.97, "rev-vdW-DF2": -4.43}, "methods_on_its_sign": "they agree"}, {"reaction": "HCl(g) → Cl(surface) + 1/2 H₂(g)", "mean_from_the_starting_surface": {"r²SCAN+rVV10": -2.44, "RPBE": -1.77, "rev-vdW-DF2": -2.16}, "methods_on_its_sign": "they agree"}], "taking_off_an_atom": {"about": "The energy to take one atom of the surface into the gas, alone or with ligands from within 5 Å. PET-MAD-S ranked up to 12 unlike atoms that have enough within that reach, mostly with only their own and the nearest others, and DFT relaxed what the easiest of those left behind. That had no further search, so each value is an upper bound on its reaction's energy in this cell. A lone atom was taken from a modified site. Bonds and moves are net changes, since a like atom can drop into the hole. Only these products were tried.", "from_this_surface": [{"leaves_as": "HfCl(g)", "its_unpaired_electrons_in_r²SCAN+rVV10": 1, "energy_eV": {"r²SCAN+rVV10": 7.77, "RPBE": 5.82, "rev-vdW-DF2": 7.6}, "methods_on_the_sign": "they agree", "bonds_cut": {"Hf–N": 5}, "its_ligands": "It had 1 of its 1 ligand already.", "atoms_tried": 3, "largest_move_of_the_rest_Å": 0.35, "doubts": ["Some of these results are doubtful; see the notes after them."], "notes_on_the_results": {"doubts": ["It's magnetic in r²SCAN+rVV10 (1.2 μB over all atoms) but hardly or not at all in RPBE, so that may be r²SCAN's known excess of magnetism."]}}, {"leaves_as": "HfCl₄(g)", "its_unpaired_electrons_in_r²SCAN+rVV10": 0, "energy_eV": {"r²SCAN+rVV10": 5.2, "RPBE": 2.29, "rev-vdW-DF2": 4.65}, "methods_on_the_sign": "they agree", "bonds_cut": {"Hf–Cl": 3, "Hf–N": 5}, "its_ligands": "It had 1 of its 4 ligands, and took 3 from other atoms.", "atoms_tried": 3, "largest_move_of_the_rest_Å": 0.49, "doubts": ["Some of these results are doubtful; see the notes after them."], "notes_on_the_results": {"doubts": ["It's magnetic in r²SCAN+rVV10 (0.8 μB over all atoms) but hardly or not at all in RPBE, so that may be r²SCAN's known excess of magnetism."]}}], "from_the_starting_surface": [{"leaves_as": "Hf(g)", "its_unpaired_electrons_in_r²SCAN+rVV10": 2, "energy_eV": {"r²SCAN+rVV10": 8.68, "RPBE": 7.59, "rev-vdW-DF2": 8.72}, "methods_on_the_sign": "they agree", "bonds_cut": {"Hf–N": 5}, "atoms_tried": 1, "largest_move_of_the_rest_Å": 0.16}]}, "the_modified_layer": {"about": "All in r²SCAN+rVV10, as means over each group. For the surface's own atoms, two numbers are the values before and after the modification. Bonds are judged by distance. A back bond joins two of the starting surface's atoms, other than H and terminal groups, and counts as broken once it's 25% longer or another atom has gone into it. ICOHP (more negative for a stronger covalent bond, and not a bond energy) and the bond order ICOBI come from our DFT code's own, still provisional projection, and compare only between bonds of the same elements. Bader's charges are left out where their basins are in doubt. Löwdin's depend on the projection, and show only trends.", "added_atoms": [{"atoms": "6 Cl, bonded to 1 Hf", "height_over_those_Å": 2.31, "Bader_charge_e": -0.61, "Löwdin_charge_e": -0.22, "Cl–Hf": {"length_Å": 2.339, "ICOHP_eV": -6.08, "ICOBI": 1.02}}], "lowest_and_highest_added_atom_over_the_starting_top_Å": [2.42, 2.45], "mean_distance_to_the_nearest_like_added_atom_Å": {"Cl": 3.55}, "the_surface's_atoms": [{"atoms": "6 Hf, bonded to 1 Cl of the added atoms", "rise_Å": 0.28, "Bader_charge_e": [2.04, 2.31], "change_of_Löwdin_charge_e": 0.14, "back_bonds_an_atom": {"before": 5.0, "kept": 5.0}, "kept_back_bonds": {"to": "N", "length_Å": [2.238, 2.289], "ICOHP_eV": [-4.08, -3.6], "ICOBI": [0.585, 0.496]}}], "broken_back_bonds_in_the_cell": 0, "the_cell's_net_and_summed_absolute_moments_μB": {"after": [1.27, 1.2], "note": "1.2 of that last sum lies on the held atoms at the slab's back, and not in the modified layer."}}, "levels_eV": {"work_function_before_and_after": {"r²SCAN+rVV10": [2.45, 5.71], "RPBE": [2.22, 5.53], "rev-vdW-DF2": [2.84, 5.83]}, "its_change": {"r²SCAN+rVV10": 3.26, "RPBE": 3.31, "rev-vdW-DF2": 2.99}}, "other_structures": {"others_that_r²SCAN+rVV10_relaxed_to_within_0.01_to_0.2_eV_a_cell": 4}, "structure": {"about": "Relaxed in r²SCAN+rVV10, in Cartesian Å, and without its 32 deepest atoms.", "cell": [[9.03, 0.0, 0.0], [0.0, 9.03, 0.0], [0.0, 0.0, 26.0]], "added": ["Cl 2.26 6.77 11.29", "Cl 6.77 6.77 11.29", "Cl 4.51 0.48 11.27", "Cl 4.51 4.04 11.27", "Cl 0.00 0.48 11.26", "Cl 0.00 4.04 11.26"], "others": ["Hf 2.26 6.77 8.97", "Hf 6.77 6.77 8.97", "Hf 4.51 4.49 8.96", "Hf 4.52 0.02 8.96", "Hf 0.00 4.49 8.96", "Hf 9.03 0.02 8.96", "Hf 2.26 2.26 8.74", "Hf 6.77 2.26 8.74", "N 4.51 6.77 8.72", "N 0.00 6.77 8.72", "N 2.26 4.51 8.70", "N 2.26 0.00 8.70", "N 6.77 4.51 8.70", "N 6.77 0.00 8.70", "N 0.00 2.26 8.65", "N 4.51 2.26 8.65", "N 2.26 2.26 6.64", "N 6.77 2.26 6.64", "N 2.26 6.77 6.62", "N 6.77 6.77 6.62", "N 4.51 9.03 6.61", "N 0.00 4.52 6.61", "N 0.00 9.03 6.61", "N 4.51 4.52 6.61", "Hf 0.00 6.77 6.50", "Hf 4.51 6.77 6.50", "Hf 6.77 4.55 6.49", "Hf 6.77 8.99 6.49", "Hf 2.26 4.55 6.49", "Hf 2.26 8.99 6.49", "Hf 0.00 2.26 6.47", "Hf 4.51 2.26 6.47"]}, "notes_on_the_results": {"doubts": ["It's magnetic in r²SCAN+rVV10 (1.2 μB over all atoms) but hardly or not at all in RPBE, so that may be r²SCAN's known excess of magnetism."]}, "run_times": ["r²SCAN+rVV10 relaxation of the starting surface in our DFT code, with other functionals' single points (64 atoms): 7,246 s on 16 vCPUs (Intel Xeon).", "r²SCAN+rVV10 relaxations of a gas in our DFT code, with other functionals' single points, 7 runs (1 to 5 atoms): 29 to 4,116 s each on 8 vCPUs (AMD EPYC, AMD EPYC 9755, Intel Xeon).", "relaxations with the treatment undone, on the learned potential PET-MAD-S (1.6): 19 s on 32 vCPUs (AMD EPYC 9755).", "r²SCAN+rVV10 relaxations of the surfaces that products leave behind, in our DFT code, with other functionals' single points, 2 runs (63 to 65 atoms): 1,274 to 4,970 s each on 32 vCPUs (AMD EPYC, Intel Xeon 6975P-C).", "basin hopping on the learned potentials PET-MAD-XS and PET-MAD-S (1.6), 2 runs (70 atoms): 676 to 739 s each on 16 vCPUs (AMD EPYC).", "r²SCAN+rVV10 relaxations of a coverage's candidates in our DFT code, with other functionals' single points (70 atoms): 4,305 s on 32 vCPUs (AMD EPYC).", "relaxations with a learned potential, and not DFT, 3 runs (70 atoms): 1 to 2 s each on one shared H100.", "a look for atoms to remove, on the learned potential PET-MAD-S (1.6): 25 s on 32 vCPUs (AMD EPYC 9755)."]}